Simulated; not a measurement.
{"material": "amorphous ZrO₂ on SiGe", "family": "amorphous insulators on silicon, germanium and other cubic channels", "design": {"channel": "SiGe", "host": "Zr", "guest": null, "share": 0.4, "nitrogen": 0}, "what": "one periodic stack of amorphous ZrO₂ and SiGe(001), with two interfaces", "formula": "Zr38Ge44O92Si44", "method": "A stack is periodic, with two abrupt interfaces on SiGe(001), and has no native oxide, interlayer, hydrogen or fixed charge. The insulator has just enough extra anions to take the electrons of the faces' cut bonds. The channel is an unstrained, ordered cell of eight atoms, and not a random alloy. The insulator was melted and quenched between the faces by the learned potential PET-MAD, with every mass set to 25 u, under restraints that keep the channel whole, its back bonds free of anions, the anions apart and the film unpolarised. Then r²SCAN relaxed it for up to about eight steps at one k-point, with the channel's inner planes held, and lined up the two sides by the potentials at their atoms. The insulator's edges are medians over 6 cells of the glass alone, which PET-MAD quenched and r²SCAN relaxed. They are from PBE0 with 1/ε∞ of exact exchange, in one snapshot of PET-MAD's zero-point and 300 K vibrations. The channel's edges are HSE06's at r²SCAN's lattice, with the valence edge raised as spin–orbit coupling raises r²SCAN's. The code is our DFT code, but for the channel's lattice and spin–orbit shift and the glass's ε∞, which are VASP's.", "check_against_measurements": {"summary": "This method failed its check, against internal photoemission from one group on 12 channels and photoemission from seven groups on silicon. Between channels, a change in the insulator's conduction edge over the channel's valence edge was 0.68 eV off (root mean square), where 0.5 was allowed and predicting no change gives 0.70. A change of insulator was 0.69 eV off for electrons, against 0.64, and 0.87 for holes, against 0.92. Without silica, both were about twice as far off as predicting no change. Against internal photoemission, the conduction edges of insulators other than silica lay 0.5 eV too low on silicon, on average, and 0.5 eV too high on germanium. Barriers for holes were 0.7 eV too high on average, and Al₂O₃'s and HfO₂'s on silicon 0.9 to 2.3 eV too high. Nine of the alloy channels weren't compared, SiGe among them. The channel's gap, which the barrier for electrons subtracts, is unchecked, as are the density, the permittivity and the bonds.", "properties": {}}, "caveats": ["The potential feels no long-range field, and it sets where the ions near the interface end up, and so the interface's dipole. Melting eight pairs again in r²SCAN moved their mean barriers by up to 0.7 eV, and the standard errors leave that out.", "A stack has a gap if r²SCAN gives it over 0.3 eV at its one k-point. The others are averaged in, and the mean is unsound if they are the majority.", "By our own rule, a cell is partly crystallised if its cations' strongest Bragg peak is over half a perfect crystal's. Glassy ones have 0.15 to 0.4 of it, and some lie between.", "The hybrid's gaps of these glasses can miss those of real films by about 2 eV either way. Silica's is 9.9 eV against a measured 8.9 (Afanas'ev and Stesmans, 2000)."], "this_stack": {"electron_barrier_ev": 1.374, "hole_barrier_ev": 3.193, "r2scan_gap_at_one_k_point_ev": 1.173}, "mean_of_all_stacks": {"electron_barrier_ev": 1.451, "hole_barrier_ev": 3.116, "percent_with_a_gap": 100.0}, "partly_crystallised": false, "strongest_bragg_peak_of_the_cations": 0.303, "mean_atom_of_the_channel_faces": {"bonds_to_insulator_anions": 2.062, "bonds_to_insulator_cations": 0.0, "bonds_along_the_face": 0.0, "share_with_under_four_bonds": 0.0}, "largest_force_left_ev_angstrom": 0.082, "quench_ps": 14.4, "structure_from_learned_potential": {"lattice_angstrom": [[11.106, 0.0, 0.0], [0.0, 11.106, 0.0], [0.0, 0.0, 30.507]], "sites_fractional": [["Si", 0.0124, 0.022, 0.4548], ["Ge", 0.242, 0.2207, 0.4589], ["Si", 0.0292, 0.5194, 0.4542], ["Ge", 0.22, 0.752, 0.4594], ["Si", 0.5261, 0.0266, 0.4546], ["Ge", 0.7213, 0.2557, 0.4549], ["Si", 0.5226, 0.5256, 0.4541], ["Ge", 0.7329, 0.7378, 0.4514], ["Si", 0.1293, 0.3728, 0.4126], ["Ge", 0.3843, 0.1232, 0.4088], ["Si", 0.1095, 0.8793, 0.4089], ["Ge", 0.3765, 0.6387, 0.4146], ["Si", 0.6128, 0.3853, 0.4061], ["Ge", 0.8741, 0.136, 0.4125], ["Si", 0.6179, 0.8798, 0.4089], ["Ge", 0.8827, 0.6214, 0.41], ["Si", 0.0046, 0.2524, 0.3657], ["Ge", 0.2464, 0.9992, 0.3651], ["Si", 0.0002, 0.7484, 0.3636], ["Ge", 0.2521, 0.5032, 0.3672], ["Si", 0.5006, 0.2509, 0.3629], ["Ge", 0.7497, 0.0045, 0.3656], ["Si", 0.5004, 0.7519, 0.3646], ["Ge", 0.7498, 0.502, 0.3638], ["Si", 0.1223, 0.125, 0.3185], ["Ge", 0.3778, 0.375, 0.3185], ["Si", 0.1223, 0.625, 0.3185], ["Ge", 0.3778, 0.875, 0.3185], ["Si", 0.6223, 0.125, 0.3185], ["Ge", 0.8778, 0.375, 0.3185], ["Si", 0.6223, 0.625, 0.3185], ["Ge", 0.8778, 0.875, 0.3185], ["Si", 0.0027, 0.0, 0.273], ["Ge", 0.2472, 0.25, 0.273], ["Si", 0.0027, 0.5, 0.273], ["Ge", 0.2472, 0.75, 0.273], ["Si", 0.5027, 0.0, 0.273], ["Ge", 0.7472, 0.25, 0.273], ["Si", 0.5027, 0.5, 0.273], ["Ge", 0.7472, 0.75, 0.273], ["Si", 0.1223, 0.375, 0.2275], ["Ge", 0.3778, 0.125, 0.2275], ["Si", 0.1223, 0.875, 0.2275], ["Ge", 0.3778, 0.625, 0.2275], ["Si", 0.6223, 0.375, 0.2275], ["Ge", 0.8778, 0.125, 0.2275], ["Si", 0.6223, 0.875, 0.2275], ["Ge", 0.8778, 0.625, 0.2275], ["Si", 0.0027, 0.25, 0.182], ["Ge", 0.2472, 0.0, 0.182], ["Si", 0.0027, 0.75, 0.182], ["Ge", 0.2472, 0.5, 0.182], ["Si", 0.5027, 0.25, 0.182], ["Ge", 0.7472, 0.0, 0.182], ["Si", 0.5027, 0.75, 0.182], ["Ge", 0.7472, 0.5, 0.182], ["Si", 0.1223, 0.125, 0.1365], ["Ge", 0.3778, 0.375, 0.1365], ["Si", 0.1223, 0.625, 0.1365], ["Ge", 0.3778, 0.875, 0.1365], ["Si", 0.6223, 0.125, 0.1365], ["Ge", 0.8778, 0.375, 0.1365], ["Si", 0.6223, 0.625, 0.1365], ["Ge", 0.8778, 0.875, 0.1365], ["Si", 0.0058, 0.9978, 0.0913], ["Ge", 0.2568, 0.2384, 0.0909], ["Si", 0.0011, 0.5029, 0.0903], ["Ge", 0.2452, 0.7529, 0.0887], ["Si", 0.511, 0.995, 0.0872], ["Ge", 0.7472, 0.2479, 0.0889], ["Si", 0.4994, 0.5041, 0.0918], ["Ge", 0.7552, 0.7448, 0.0871], ["Si", 0.1272, 0.3716, 0.0518], ["Ge", 0.3819, 0.1116, 0.0399], ["Si", 0.1079, 0.8657, 0.0434], ["Ge", 0.3803, 0.629, 0.0434], ["Si", 0.6124, 0.376, 0.0472], ["Ge", 0.8851, 0.121, 0.0444], ["Si", 0.638, 0.8738, 0.0387], ["Ge", 0.892, 0.6253, 0.0372], ["Si", 0.0266, 0.2398, 0.0048], ["Ge", 0.2169, 0.0081, 0.9952], ["Si", 0.0057, 0.7478, 0.9807], ["Ge", 0.2629, 0.4735, 0.0026], ["Si", 0.4782, 0.2706, 0.9999], ["Ge", 0.8053, 0.9733, 0.9911], ["Si", 0.5218, 0.7334, 0.9975], ["Ge", 0.7273, 0.5063, 0.9981], ["Zr", 0.9528, 0.9604, 0.7899], ["O", 0.2021, 0.4315, 0.6933], ["Zr", 0.1402, 0.6181, 0.9067], ["O", 0.1236, 0.4174, 0.8749], ["Zr", 0.1845, 0.5236, 0.6317], ["O", 0.9296, 0.6805, 0.7409], ["O", 0.5452, 0.1164, 0.8244], ["O", 0.0007, 0.5549, 0.6083], ["O", 0.3408, 0.1316, 0.7703], ["O", 0.8293, 0.3283, 0.5988], ["O", 0.6014, 0.4052, 0.5941], ["Zr", 0.2877, 0.5679, 0.7288], ["O", 0.3665, 0.2079, 0.68], ["Zr", 0.4618, 0.2896, 0.6269], ["O", 0.8888, 0.235, 0.688], ["O", 0.1276, 0.6211, 0.4648], ["O", 0.8482, 0.4628, 0.7031], ["O", 0.1731, 0.0887, 0.7104], ["Zr", 0.9561, 0.4204, 0.5609], ["O", 0.7237, 0.4385, 0.9453], ["O", 0.1369, 0.1545, 0.9826], ["Zr", 0.9758, 0.0766, 0.6702], ["O", 0.3116, 0.9622, 0.8336], ["O", 0.1261, 0.1104, 0.4563], ["Zr", 0.0718, 0.3175, 0.8223], ["O", 0.8533, 0.0238, 0.6304], ["Zr", 0.8668, 0.1064, 0.8858], ["O", 0.4751, 0.7727, 0.9492], ["O", 0.6212, 0.7068, 0.679], ["O", 0.5431, 0.5123, 0.8867], ["O", 0.434, 0.3015, 0.8786], ["O", 0.5041, 0.7538, 0.854], ["O", 0.8897, 0.272, 0.805], ["O", 0.7077, 0.291, 0.7475], ["O", 0.2161, 0.9642, 0.9397], ["O", 0.0854, 0.2736, 0.7542], ["O", 0.8913, 0.7407, 0.6631], ["O", 0.2711, 0.1968, 0.5166], ["O", 0.4908, 0.4636, 0.5004], ["Zr", 0.1599, 0.821, 0.5756], ["O", 0.4151, 0.6473, 0.693], ["O", 0.6252, 0.1285, 0.4682], ["O", 0.2148, 0.8024, 0.5143], ["O", 0.9757, 0.8012, 0.5712], ["Zr", 0.8781, 0.7669, 0.8824], ["O", 0.6041, 0.9494, 0.6853], ["O", 0.7315, 0.8074, 0.9176], ["O", 0.1456, 0.715, 0.9649], ["O", 0.5696, 0.358, 0.813], ["Zr", 0.0425, 0.7938, 0.6977], ["O", 0.6265, 0.8061, 0.7618], ["O", 0.0157, 0.2086, 0.8791], ["Zr", 0.6689, 0.9826, 0.6279], ["O", 0.8045, 0.5543, 0.5536], ["O", 0.1061, 0.9113, 0.6519], ["O", 0.112, 0.8389, 0.7598], ["O", 0.6338, 0.6167, 0.4731], ["Zr", 0.6921, 0.2058, 0.8095], ["O", 0.9781, 0.4654, 0.4987], ["O", 0.25, 0.9809, 0.583], ["O", 0.4998, 0.9884, 0.6016], ["O", 0.6839, 0.5616, 0.7571], ["Zr", 0.5367, 0.5707, 0.6419], ["Zr", 0.2564, 0.9684, 0.7601], ["Zr", 0.7815, 0.636, 0.7035], ["Zr", 0.5998, 0.6913, 0.9087], ["O", 0.2178, 0.6305, 0.7872], ["O", 0.9715, 0.9479, 0.8805], ["O", 0.3729, 0.8179, 0.7686], ["Zr", 0.4023, 0.4542, 0.8441], ["O", 0.2378, 0.1561, 0.8849], ["O", 0.3781, 0.4572, 0.6279], ["Zr", 0.4075, 0.0637, 0.5547], ["O", 0.4571, 0.9818, 0.498], ["O", 0.0078, 0.6293, 0.8595], ["O", 0.3881, 0.4068, 0.7408], ["O", 0.7958, 0.0584, 0.9417], ["O", 0.5795, 0.4094, 0.6803], ["O", 0.1931, 0.4726, 0.949], ["O", 0.1844, 0.7899, 0.8695], ["O", 0.4642, 0.574, 0.7945], ["Zr", 0.3732, 0.1592, 0.8363], ["Zr", 0.0334, 0.6531, 0.7949], ["O", 0.9176, 0.8, 0.8149], ["O", 0.6461, 0.1985, 0.6346], ["Zr", 0.5025, 0.8233, 0.713], ["Zr", 0.1508, 0.2156, 0.5698], ["Zr", 0.8417, 0.9159, 0.5447], ["O", 0.5133, 0.2137, 0.5613], ["O", 0.2283, 0.6769, 0.602], ["Zr", 0.2619, 0.2663, 0.732], ["O", 0.6203, 0.6278, 0.9795], ["O", 0.1426, 0.3904, 0.5853], ["Zr", 0.9119, 0.3374, 0.7447], ["O", 0.5567, 0.2392, 0.9568], ["O", 0.7287, 0.3258, 0.5088], ["O", 0.7357, 0.6643, 0.8541], ["O", 0.2718, 0.3214, 0.8121], ["O", 0.9929, 0.3091, 0.9594], ["O", 0.3245, 0.1854, 0.6025], ["O", 0.3474, 0.9345, 0.6973], ["Zr", 0.6247, 0.5209, 0.543], ["O", 0.5513, 0.6378, 0.5818], ["O", 0.1577, 0.6543, 0.6886], ["O", 0.9953, 0.2456, 0.5441], ["Zr", 0.1437, 0.2927, 0.9218], ["Zr", 0.6185, 0.68, 0.8049], ["Zr", 0.331, 0.7528, 0.8307], ["Zr", 0.8523, 0.6757, 0.6019], ["Zr", 0.1627, 0.9782, 0.8781], ["O", 0.8118, 0.054, 0.8221], ["Zr", 0.2664, 0.0525, 0.6531], ["O", 0.7414, 0.552, 0.6409], ["O", 0.7311, 0.2408, 0.8747], ["O", 0.1034, 0.0414, 0.808], ["Zr", 0.57, 0.4211, 0.7517], ["O", 0.9381, 0.965, 0.7235], ["O", 0.9294, 0.8764, 0.9749], ["Zr", 0.6103, 0.345, 0.9076], ["O", 0.3643, 0.3541, 0.9837], ["O", 0.7422, 0.8283, 0.5944], ["O", 0.1051, 0.1456, 0.6294], ["O", 0.7736, 0.8094, 0.5006], ["Zr", 0.7522, 0.3532, 0.6573], ["O", 0.9665, 0.9832, 0.5026], ["O", 0.9537, 0.6774, 0.9348], ["O", 0.0068, 0.4706, 0.7873], ["Zr", 0.6932, 0.2282, 0.5647], ["O", 0.3042, 0.5915, 0.8699], ["O", 0.7274, 0.0555, 0.5571]]}, "structure_after_r2scan": {"lattice_angstrom": [[11.106, 0.0, 0.0], [0.0, 11.106, 0.0], [0.0, 0.0, 30.507]], "sites_fractional": [["Si", 0.0153, 0.0192, 0.4553], ["Ge", 0.242, 0.2185, 0.459], ["Si", 0.0297, 0.5163, 0.4543], ["Ge", 0.2196, 0.745, 0.4567], ["Si", 0.5276, 0.0243, 0.4545], ["Ge", 0.7198, 0.2534, 0.4554], ["Si", 0.5226, 0.5241, 0.4541], ["Ge", 0.7338, 0.7343, 0.4512], ["Si", 0.1303, 0.3709, 0.413], ["Ge", 0.3851, 0.123, 0.4093], ["Si", 0.1098, 0.8766, 0.4089], ["Ge", 0.3777, 0.6373, 0.4143], ["Si", 0.6133, 0.3832, 0.4067], ["Ge", 0.8751, 0.1358, 0.4143], ["Si", 0.6201, 0.8768, 0.4096], ["Ge", 0.8835, 0.62, 0.4105], ["Si", 0.0041, 0.2516, 0.3659], ["Ge", 0.2464, 0.9985, 0.365], ["Si", 0.9994, 0.7478, 0.3632], ["Ge", 0.252, 0.5016, 0.3669], ["Si", 0.5002, 0.2508, 0.3627], ["Ge", 0.7504, 0.0042, 0.3659], ["Si", 0.5008, 0.7523, 0.3643], ["Ge", 0.7494, 0.5009, 0.3637], ["Si", 0.1223, 0.125, 0.3185], ["Ge", 0.3778, 0.375, 0.3185], ["Si", 0.1223, 0.625, 0.3185], ["Ge", 0.3778, 0.875, 0.3185], ["Si", 0.6223, 0.125, 0.3185], ["Ge", 0.8778, 0.375, 0.3185], ["Si", 0.6223, 0.625, 0.3185], ["Ge", 0.8778, 0.875, 0.3185], ["Si", 0.0027, 0.0, 0.273], ["Ge", 0.2472, 0.25, 0.273], ["Si", 0.0027, 0.5, 0.273], ["Ge", 0.2472, 0.75, 0.273], ["Si", 0.5027, 0.0, 0.273], ["Ge", 0.7472, 0.25, 0.273], ["Si", 0.5027, 0.5, 0.273], ["Ge", 0.7472, 0.75, 0.273], ["Si", 0.1223, 0.375, 0.2275], ["Ge", 0.3778, 0.125, 0.2275], ["Si", 0.1223, 0.875, 0.2275], ["Ge", 0.3778, 0.625, 0.2275], ["Si", 0.6223, 0.375, 0.2275], ["Ge", 0.8778, 0.125, 0.2275], ["Si", 0.6223, 0.875, 0.2275], ["Ge", 0.8778, 0.625, 0.2275], ["Si", 0.0027, 0.25, 0.182], ["Ge", 0.2472, 0.0, 0.182], ["Si", 0.0027, 0.75, 0.182], ["Ge", 0.2472, 0.5, 0.182], ["Si", 0.5027, 0.25, 0.182], ["Ge", 0.7472, 0.0, 0.182], ["Si", 0.5027, 0.75, 0.182], ["Ge", 0.7472, 0.5, 0.182], ["Si", 0.1223, 0.125, 0.1365], ["Ge", 0.3778, 0.375, 0.1365], ["Si", 0.1223, 0.625, 0.1365], ["Ge", 0.3778, 0.875, 0.1365], ["Si", 0.6223, 0.125, 0.1365], ["Ge", 0.8778, 0.375, 0.1365], ["Si", 0.6223, 0.625, 0.1365], ["Ge", 0.8778, 0.875, 0.1365], ["Si", 0.0032, 0.9997, 0.092], ["Ge", 0.2561, 0.2393, 0.0916], ["Si", 0.9992, 0.5037, 0.0911], ["Ge", 0.2438, 0.7535, 0.0896], ["Si", 0.5078, 0.9958, 0.0881], ["Ge", 0.7452, 0.2491, 0.0904], ["Si", 0.4966, 0.5051, 0.0918], ["Ge", 0.7545, 0.7421, 0.0879], ["Si", 0.1225, 0.3701, 0.0534], ["Ge", 0.3791, 0.1119, 0.0403], ["Si", 0.1054, 0.8658, 0.0448], ["Ge", 0.3706, 0.6255, 0.043], ["Si", 0.6102, 0.3743, 0.0486], ["Ge", 0.8758, 0.1191, 0.0459], ["Si", 0.6297, 0.868, 0.0414], ["Ge", 0.8872, 0.6201, 0.0371], ["Si", 0.0179, 0.2387, 0.0087], ["Ge", 0.2109, 0.0103, 0.998], ["Si", 0.001, 0.749, 0.9865], ["Ge", 0.2552, 0.4672, 0.0024], ["Si", 0.4761, 0.2714, 0.0024], ["Ge", 0.7915, 0.9653, 0.9968], ["Si", 0.5161, 0.7278, 0.9997], ["Ge", 0.7218, 0.5013, 0.9992], ["Zr", 0.9383, 0.9482, 0.7896], ["O", 0.2015, 0.429, 0.6948], ["Zr", 0.1335, 0.6258, 0.9112], ["O", 0.0922, 0.3712, 0.8718], ["Zr", 0.1838, 0.5197, 0.6326], ["O", 0.9212, 0.6927, 0.7423], ["O", 0.5446, 0.1026, 0.8237], ["O", 0.0001, 0.5489, 0.6093], ["O", 0.3347, 0.1246, 0.7711], ["O", 0.8295, 0.3237, 0.5989], ["O", 0.6007, 0.4004, 0.5947], ["Zr", 0.2878, 0.566, 0.7308], ["O", 0.3659, 0.2025, 0.6805], ["Zr", 0.4631, 0.2823, 0.6275], ["O", 0.8927, 0.2351, 0.6895], ["O", 0.127, 0.6173, 0.4681], ["O", 0.8413, 0.4552, 0.7053], ["O", 0.1709, 0.0903, 0.7114], ["Zr", 0.9556, 0.4165, 0.5606], ["O", 0.718, 0.4396, 0.9454], ["O", 0.1295, 0.1555, 0.9869], ["Zr", 0.9757, 0.0759, 0.672], ["O", 0.293, 0.9531, 0.8325], ["O", 0.1313, 0.1037, 0.4596], ["Zr", 0.0816, 0.2399, 0.8263], ["O", 0.8533, 0.0217, 0.6329], ["Zr", 0.8476, 0.0774, 0.8912], ["O", 0.4683, 0.767, 0.9515], ["O", 0.6209, 0.697, 0.681], ["O", 0.531, 0.5034, 0.8895], ["O", 0.4321, 0.2889, 0.8807], ["O", 0.4886, 0.7455, 0.856], ["O", 0.8991, 0.2463, 0.809], ["O", 0.7119, 0.2852, 0.7528], ["O", 0.208, 0.9745, 0.9411], ["O", 0.0892, 0.274, 0.7592], ["O", 0.8924, 0.7316, 0.6635], ["O", 0.2743, 0.197, 0.5172], ["O", 0.4886, 0.4637, 0.5007], ["Zr", 0.1637, 0.8117, 0.5713], ["O", 0.4121, 0.6421, 0.693], ["O", 0.6265, 0.1251, 0.47], ["O", 0.2264, 0.7978, 0.5119], ["O", 0.9789, 0.7943, 0.5711], ["Zr", 0.8693, 0.75, 0.8845], ["O", 0.6042, 0.9399, 0.6848], ["O", 0.7239, 0.789, 0.9207], ["O", 0.1423, 0.7146, 0.9695], ["O", 0.5665, 0.3498, 0.8151], ["Zr", 0.0391, 0.7891, 0.6987], ["O", 0.6166, 0.8041, 0.7639], ["O", 0.0075, 0.1544, 0.8931], ["Zr", 0.6713, 0.9776, 0.6279], ["O", 0.804, 0.5491, 0.5541], ["O", 0.1037, 0.9148, 0.6573], ["O", 0.1057, 0.8496, 0.7612], ["O", 0.6351, 0.613, 0.4733], ["Zr", 0.6925, 0.1935, 0.8123], ["O", 0.9769, 0.4603, 0.4984], ["O", 0.2519, 0.9684, 0.5845], ["O", 0.5052, 0.9807, 0.6], ["O", 0.6748, 0.5589, 0.7586], ["Zr", 0.5384, 0.5614, 0.6425], ["Zr", 0.2574, 0.96, 0.7584], ["Zr", 0.7819, 0.6276, 0.7052], ["Zr", 0.5872, 0.6807, 0.9105], ["O", 0.2043, 0.6273, 0.7875], ["O", 0.9558, 0.922, 0.8862], ["O", 0.3664, 0.8061, 0.7686], ["Zr", 0.3936, 0.4438, 0.8459], ["O", 0.2198, 0.1553, 0.8769], ["O", 0.3793, 0.449, 0.6292], ["Zr", 0.4076, 0.056, 0.5548], ["O", 0.4578, 0.9793, 0.4979], ["O", 0.0029, 0.6175, 0.8631], ["O", 0.3886, 0.4015, 0.741], ["O", 0.7693, 0.0429, 0.9465], ["O", 0.5824, 0.3992, 0.6816], ["O", 0.1854, 0.4665, 0.9476], ["O", 0.1787, 0.7873, 0.8747], ["O", 0.4525, 0.5653, 0.796], ["Zr", 0.3751, 0.1512, 0.8364], ["Zr", 0.0198, 0.6395, 0.797], ["O", 0.9097, 0.7895, 0.8174], ["O", 0.6469, 0.1917, 0.6348], ["Zr", 0.5014, 0.8161, 0.713], ["Zr", 0.1527, 0.2151, 0.5697], ["Zr", 0.8449, 0.9101, 0.544], ["O", 0.5134, 0.2072, 0.5625], ["O", 0.227, 0.6718, 0.6023], ["Zr", 0.2622, 0.2644, 0.7322], ["O", 0.6128, 0.6217, 0.9822], ["O", 0.1433, 0.3882, 0.5859], ["Zr", 0.9119, 0.3336, 0.7503], ["O", 0.5553, 0.2386, 0.9595], ["O", 0.7269, 0.3233, 0.5099], ["O", 0.7208, 0.6549, 0.8546], ["O", 0.2807, 0.3119, 0.8137], ["O", 0.9812, 0.3103, 0.964], ["O", 0.3243, 0.1756, 0.6031], ["O", 0.347, 0.9317, 0.6981], ["Zr", 0.6239, 0.515, 0.5429], ["O", 0.5526, 0.6313, 0.5831], ["O", 0.1562, 0.652, 0.6907], ["O", 0.9965, 0.2427, 0.5441], ["Zr", 0.1249, 0.2852, 0.9248], ["Zr", 0.6045, 0.6754, 0.806], ["Zr", 0.3171, 0.7465, 0.8319], ["Zr", 0.8522, 0.6698, 0.6025], ["Zr", 0.1437, 0.9763, 0.8811], ["O", 0.7998, 0.035, 0.8247], ["Zr", 0.2613, 0.0485, 0.6533], ["O", 0.7426, 0.5463, 0.6415], ["O", 0.7264, 0.2268, 0.8773], ["O", 0.0754, 0.0487, 0.8143], ["Zr", 0.5701, 0.4125, 0.7536], ["O", 0.9268, 0.9659, 0.7248], ["O", 0.9159, 0.8724, 0.9806], ["Zr", 0.6068, 0.3379, 0.9089], ["O", 0.3641, 0.3552, 0.9851], ["O", 0.7465, 0.8248, 0.5951], ["O", 0.1044, 0.142, 0.6289], ["O", 0.7735, 0.8051, 0.5009], ["Zr", 0.7567, 0.3475, 0.6583], ["O", 0.9727, 0.9767, 0.5035], ["O", 0.9541, 0.6786, 0.9386], ["O", 0.969, 0.4793, 0.7823], ["Zr", 0.6937, 0.2229, 0.5651], ["O", 0.2888, 0.5807, 0.8699], ["O", 0.7345, 0.0518, 0.5579]]}, "definitions": "The barrier for holes is the channel's valence edge less the insulator's, and that for electrons is the insulator's conduction edge less the channel's. By our own rule, the glass's valence edge passes over one filled level for every 20 anions, which in oxides usually puts it 0.2 to 0.7 eV under the highest, and with nitrogen can put it further. Its conduction edge passes over up to as many empty levels that are spread over fewer than ten atoms.", "run_times": ["r²SCAN and HSE06 on the channel's crystal in our DFT code (8 atoms): 40 s on 16 vCPUs (AMD EPYC).", "melt, quench and vibrations of the glass with PET-MAD, 6 runs (99 atoms): 888 to 1,535 s each on 4 vCPUs (AMD EPYC, Intel Xeon).", "r²SCAN relaxation of the glass in our DFT code, 6 runs (99 atoms): 70 to 394 s each on 16 vCPUs (AMD EPYC, Intel Xeon).", "levels of the glass in our DFT code, once with HSE06 and twice with dielectric-dependent PBE0, 6 runs (99 atoms): 195 to 486 s each on 16 vCPUs (AMD EPYC, Intel Xeon).", "melt and quench of the insulator on the channel with PET-MAD, 10 runs (218 atoms): 767 to 2,512 s each on 16 vCPUs (AMD EPYC, Intel Xeon).", "r²SCAN relaxation of the stack in our DFT code, 10 runs (218 atoms): 187 to 926 s each on 16 vCPUs (AMD EPYC, Intel Xeon)."]}